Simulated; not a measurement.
{"title": "The residual resistivity of Hf2Si (CuAl2 type) with vacancies on sites of Hf, 6.2 for each 100 of all its sites, which is 9% of its Hf sites", "composition, at.%": {"Hf": 64.5, "Si": 35.5}, "the perfect crystal": "Hf2Si (CuAl2 type), I4/mcm (140)", "series": ["The residual resistivity of Hf2Si (CuAl2 type) with vacancies on sites of Hf", "The residual resistivity of Hf2Si (CuAl2 type) with defects, about 6 for each 100 of all the crystal's sites", "The residual resistivity of silicides with vacancies on sites of the other element, about 6 for each 100 of all the crystal's sites"], "method": "The Kubo–Greenwood formula, summed by our own script on the levels and velocities of plane-wave PAW DFT in VASP 6.6.1, in r²SCAN, PBEsol and LDA, all on structures that PBEsol relaxed at 400 eV on 2×2×2 k-points. Each method has one self-consistent run on each cell, on 8 other inequivalent k-points, at 400 eV, with a Gaussian smearing of 0.1 eV and the PBE PAW datasets Si and Hf_pv. The runs have no spin, and no moments were tried. A periodic cell conducts perfectly by itself, so each one's conductivity, as a mean over directions, was summed with an added scattering rate η of 0.1 to 0.5 eV (a Lorentzian's half width), and fitted to 1/(ρ + aη) + cη. The result is the cells' mean ρ, and the extrapolation is our own. The atoms are at rest, so it leaves out phonons, as well as grain boundaries, surfaces, spin–orbit coupling and localisation beyond the cell.", "structures found by": "Three supercells of different shapes each had 140 Hf and 70 Si sites. In each, 13 random Hf atoms were taken out. Each cell was shaken and relaxed on the learned potential PET-MAD, and PBEsol then relaxed its atoms and its cell. The disorder is frozen in, and wasn't annealed. We didn't calculate whether the crystal would hold so much, or would hold it in this form, so a real film may instead have other defects, clusters or a second phase.", "our tests": "We compared about 680 of our results with about 3 defects for each 100 sites, in PBEsol, with the dilute limit by another method and program, which they needn't match exactly. In hosts with ample carriers, about 530 defects with no spin gave a median of 0.99 times that limit, with four fifths between 0.78 and 1.22 times, and all between 0.3 and 2.5. Another 70 weak scatterers, whose limit is under 5 µΩ·cm, gave 0.8 to 2.3 times, and 34 that were run with spin 0.2 to 1.9. In semimetals and other hosts with few carriers, 46 gave 0.1 to 3.3 times. That leaves out the cases that we call unresolved and ten whose guests lay in another place, and no larger amount was compared. The functionals share these errors, so their spread is no bound on them.", "lab check": "This method narrowly passed its lab check on crystals. r²SCAN (or PBEsol, for three with moments) was off by a factor of 1.32 on average, where our limit for passing is 1.35, against the measured residual resistivities of 21 crystals with 2 to 26% of vacancies or solutes. It gave 0.6 to 1.3 times the measured value, but 3.5 times for one nitride whose perfect crystal is unstable. It put in the right order all ten pairs that differ only in amount, and whose measured values differ by over 20%. None had interstitials or exchanged atoms, and none was of NiAl, TiN, Ru, Mo, Rh or Ir.", "doubts": ["Some of these results are doubtful; see the notes after them."], "results": {"r²SCAN": {"the residual resistivity, in µΩ·cm": 154, "the same from each cell alone, µΩ·cm": [161, 153, 148], "the same from η of 0.2 to 0.6 eV, µΩ·cm": 156, "the same for the perfect crystal, which should give zero, µΩ·cm": 8.5, "states at the Fermi level, per eV and atom": 0.61, "the perfect crystal's states there": 0.4}, "PBEsol": {"the residual resistivity, in µΩ·cm": 150, "the same from each cell alone, µΩ·cm": [154, 149, 148], "the same from η of 0.2 to 0.6 eV, µΩ·cm": 151, "the same for the perfect crystal, which should give zero, µΩ·cm": 8.7, "states at the Fermi level, per eV and atom": 0.67, "the perfect crystal's states there": 0.44}, "LDA": {"the residual resistivity, in µΩ·cm": 149, "the same from each cell alone, µΩ·cm": [152, 147, 148], "the same from η of 0.2 to 0.6 eV, µΩ·cm": 150, "the same for the perfect crystal, which should give zero, µΩ·cm": 8.4, "states at the Fermi level, per eV and atom": 0.68, "the perfect crystal's states there": 0.44}}, "the methods' range, as % of their mean": 3, "the resistivity over the number of defects for each 100 of all the sites, µΩ·cm": {"r²SCAN": 25, "PBEsol": 24, "LDA": 24}, "each element's rough share of the states at the Fermi level within the atoms' spheres, in r²SCAN, %": {"Hf": 95, "Si": 5}, "the relaxed cells, in PBEsol": {"density, g/cm³": 10.9, "the perfect crystal's density, g/cm³": 11.7, "swelling over the perfect crystal with as many sites, % by volume (unsure by 0.5 points or more)": -1.3, "the largest principal strain of any cell against the perfect crystal, at equal volumes, % (unsure by up to 2 points)": 1.0, "rms move of the atoms from their sites, Å": 0.12, "shortest and typical distance from an atom of the first element to the nearest of the second, Å": {"Si–Si": [2.48, 2.55], "Si–Hf": [2.64, 2.72], "Hf–Hf": [2.85, 2.91]}}, "the first cell": {"vectors, Å": [[-12.911, -6.451, 5.17], [-6.455, 12.906, -5.162], [-3.221, -9.678, -12.91]], "atoms, Å": [["Si", -19.41, -6.37, -8.98], ["Si", -6.53, 0.1, -11.64], ["Si", -16.09, -3.16, -11.61], ["Si", -16.2, -3.13, -9.03], ["Si", -12.8, -0.03, -14.14], ["Si", -12.82, -0.03, -11.62], ["Si", -16.14, -9.67, -6.45], ["Si", -16.18, -9.67, -3.86], ["Si", -12.92, -6.44, -9.01], ["Si", -12.91, -6.44, -6.44], ["Si", -9.76, -3.14, -11.63], ["Si", -9.67, -3.17, -9.0], ["Si", -9.67, -9.7, -6.45], ["Si", -16.13, 3.2, -9.06], ["Si", -6.44, -6.43, -9.04], ["Si", -6.44, -6.43, -6.48], ["Si", -19.27, -0.08, -9.06], ["Si", -19.26, -0.07, -6.46], ["Si", -16.2, -3.13, -6.42], ["Si", -16.12, -3.15, -3.86], ["Si", -12.89, 0.0, -9.05], ["Si", -12.94, 0.07, -6.38], ["Si", -9.63, 3.18, -11.63], ["Si", -9.64, 3.11, -9.11], ["Si", -12.9, -6.45, -3.86], ["Si", -12.9, -6.45, -1.28], ["Si", -9.67, -3.22, -6.44], ["Si", -9.68, -3.23, -3.85], ["Si", -6.53, -0.02, -9.04], ["Si", -6.45, -0.03, -6.45], ["Si", -6.44, -6.46, -3.9], ["Si", -12.84, 6.44, -6.43], ["Si", -3.25, -3.23, -6.48], ["Si", -3.21, -3.25, -3.9], ["Si", -6.36, 6.44, -9.06], ["Si", -6.42, 6.43, -6.44], ["Si", -16.05, 3.19, -6.41], ["Si", -16.07, 3.16, -3.88], ["Si", -16.13, -3.17, -1.28], ["Si", -3.25, 3.28, -3.89], ["Si", -13.03, 0.04, -3.84], ["Si", -13.0, 0.0, -1.27], ["Si", -9.71, 3.26, -6.43], ["Si", -9.75, 3.25, -3.9], ["Si", -12.91, -6.45, 1.29], ["Si", -12.9, -6.46, 3.86], ["Si", -9.62, -3.21, -1.26], ["Si", -9.63, -3.22, 1.27], ["Si", -6.46, 0.03, -3.87], ["Si", -6.47, -0.03, -1.28], ["Si", -9.71, 9.64, -6.44], ["Si", -9.71, 9.65, -3.93], ["Si", -16.15, 3.17, -1.28], ["Si", -19.37, -6.49, -11.63], ["Si", -12.85, 6.43, -3.92], ["Si", -12.87, 6.46, -1.24], ["Si", -12.95, 0.02, 1.31], ["Si", -16.14, -9.66, -9.02], ["Si", -9.68, 3.26, -1.23], ["Si", -12.92, -6.38, -11.61], ["Si", -6.44, 6.44, -3.91], ["Si", -9.75, -3.18, -14.15], ["Si", -12.91, -12.91, -9.05], ["Si", -12.85, -12.92, -6.45], ["Si", -9.68, -9.72, -11.63], ["Si", -9.67, -9.66, -9.04], ["Si", -3.24, 3.23, -1.28], ["Si", -6.45, -6.45, -11.62], ["Si", -9.68, 3.22, -16.82], ["Si", -9.61, 3.15, -14.16], ["Hf", -18.3, -4.27, -10.39], ["Hf", -17.17, -5.4, -7.73], ["Hf", -15.11, -5.37, -10.32], ["Hf", -15.05, -1.0, -12.96], ["Hf", -13.9, -2.19, -10.23], ["Hf", -12.14, -2.45, -12.9], ["Hf", -11.83, 2.17, -15.46], ["Hf", -13.92, 2.19, -12.91], ["Hf", -8.66, 1.01, -15.58], ["Hf", -15.13, -7.45, -7.73], ["Hf", -17.22, -7.46, -5.14], ["Hf", -13.93, -8.66, -5.15], ["Hf", -11.89, -8.66, -7.75], ["Hf", -11.86, -4.23, -10.24], ["Hf", -13.95, -4.2, -7.73], ["Hf", -10.68, -5.42, -7.74], ["Hf", -8.65, -5.37, -10.31], ["Hf", -8.79, -0.91, -12.95], ["Hf", -10.6, -0.88, -10.23], ["Hf", -7.53, -2.14, -10.41], ["Hf", -18.37, -8.61, -7.71], ["Hf", -8.65, -7.46, -7.75], ["Hf", -10.68, -7.47, -5.15], ["Hf", -13.91, 4.23, -10.31], ["Hf", -11.84, 4.25, -12.92], ["Hf", -5.45, -4.23, -10.38], ["Hf", -7.35, -4.12, -7.75], ["Hf", -4.21, -5.47, -7.77], ["Hf", -15.08, -11.9, -5.16], ["Hf", -11.89, -10.7, -5.16], ["Hf", -13.92, -10.73, -2.59], ["Hf", -17.13, 1.03, -7.76], ["Hf", -15.17, 0.92, -10.34], ["Hf", -15.07, -1.02, -7.74], ["Hf", -13.93, -2.18, -5.17], ["Hf", -11.88, -2.16, -7.71], ["Hf", -11.89, 2.2, -10.3], ["Hf", -13.97, 2.15, -7.83], ["Hf", -10.79, 1.09, -7.61], ["Hf", -8.62, 5.39, -12.92], ["Hf", -10.66, 5.42, -10.32], ["Hf", -7.46, 4.26, -10.27], ["Hf", -18.51, -2.4, -7.76], ["Hf", -11.9, -4.23, -5.14], ["Hf", -13.93, -4.24, -2.58], ["Hf", -10.66, -5.46, -2.56], ["Hf", -8.64, -5.42, -5.16], ["Hf", -8.71, -0.99, -7.65], ["Hf", -10.73, -1.04, -5.11], ["Hf", -7.49, -2.2, -5.09], ["Hf", -18.3, -4.25, -5.08], ["Hf", -7.47, 2.18, -7.73], ["Hf", -4.24, 1.07, -7.75], ["Hf", -15.15, -5.41, -5.14], ["Hf", -5.43, -4.26, -5.12], ["Hf", -7.45, -4.27, -2.63], ["Hf", -10.69, 7.47, -7.81], ["Hf", -8.6, 7.45, -10.35], ["Hf", -15.1, -7.46, -2.58], ["Hf", -4.26, -1.03, -5.19], ["Hf", -13.91, -8.68, -0.01], ["Hf", -11.87, -8.68, -2.57], ["Hf", -18.3, 2.19, -5.17], ["Hf", -7.47, 8.63, -7.75], ["Hf", -17.09, 0.97, -2.56], ["Hf", -15.32, 0.82, -5.21], ["Hf", -8.61, -7.51, -2.55], ["Hf", -10.71, -7.5, 0.01], ["Hf", -11.84, 4.25, -7.83], ["Hf", -13.92, -2.2, 0.02], ["Hf", -11.87, -2.19, -2.56], ["Hf", -13.93, 2.22, -2.48], ["Hf", -10.78, 1.06, -2.58], ["Hf", -8.67, 1.04, -5.16], ["Hf", -8.62, 5.41, -7.84], ["Hf", -7.52, 4.22, -5.17], ["Hf", -5.43, 4.25, -7.74], ["Hf", -11.87, -4.23, 0.01], ["Hf", -13.93, -4.22, 2.57], ["Hf", -10.66, -5.46, 2.56], ["Hf", -8.63, -5.46, 0.0], ["Hf", -8.69, -1.0, -2.57], ["Hf", -10.74, -0.99, 0.0], ["Hf", -5.41, -2.2, -2.67], ["Hf", -5.45, 2.2, -5.18], ["Hf", -7.47, 2.24, -2.58], ["Hf", -4.24, 1.02, -2.59], ["Hf", -15.14, -5.42, 0.0], ["Hf", -2.21, -1.03, -2.6], ["Hf", -4.22, -1.02, 0.0], ["Hf", -7.49, 10.67, -5.16], ["Hf", -18.33, 4.21, -2.59], ["Hf", -15.05, 5.39, -2.61], ["Hf", -17.13, 5.43, 0.0], ["Hf", -13.96, 4.25, -0.01], ["Hf", -11.77, 4.38, -2.43], ["Hf", -12.05, 8.78, -5.17], ["Hf", -13.9, 8.65, -2.51], ["Hf", -10.73, 7.54, -2.59], ["Hf", -8.73, 7.36, -5.19], ["Hf", -11.9, 2.2, 0.0], ["Hf", -17.17, -7.43, -10.3], ["Hf", -13.91, -8.65, -10.33], ["Hf", -8.68, 1.07, 0.01], ["Hf", -8.62, 5.41, -2.6], ["Hf", -10.68, -5.43, -12.9], ["Hf", -5.43, 4.29, -2.58], ["Hf", -5.44, 8.64, -5.18], ["Hf", -10.74, -1.07, -15.57], ["Hf", -7.52, -2.15, -15.4], ["Hf", -15.21, 0.94, 0.07], ["Hf", -11.87, -10.7, -10.34], ["Hf", -13.91, -10.69, -7.75], ["Hf", -10.67, -11.88, -7.82], ["Hf", -8.6, -11.89, -10.26], ["Hf", -8.66, -7.49, -12.91], ["Hf", -10.68, -7.45, -10.32], ["Hf", -7.43, -8.69, -10.32], ["Hf", -5.43, -8.66, -12.91], ["Hf", -15.13, -1.0, 2.64], ["Hf", -7.51, -4.21, -12.92], ["Hf", -17.15, -11.89, -7.74], ["Hf", -11.89, -2.2, 2.57], ["Hf", -15.1, -13.93, -7.75], ["Hf", -4.21, -7.49, -10.32], ["Hf", -20.37, -2.22, -10.39], ["Hf", -18.3, -2.2, -12.92]]}, "notes_on_the_results": {"doubts": ["A relaxation stopped early, with forces of up to 0.18 eV/Å and pressures of up to 0.2 GPa."]}, "run_times": ["relaxations with the learned potential PET-MAD, and not DFT, 4 runs (197 to 210 atoms): 16 to 633 s each on 4 vCPUs (Intel Xeon).", "PBEsol relaxation, in VASP, 8 runs (197 to 210 atoms): 1,317 to 7,107 s each on 32 vCPUs (AMD EPYC, Intel Xeon).", "r²SCAN single point with optical matrix elements, in VASP, 6 runs (197 to 210 atoms): 4,093 to 6,232 s each on 32 vCPUs (AMD EPYC, Intel Xeon).", "PBEsol single point with optical matrix elements, in VASP, 6 runs (197 to 210 atoms): 1,766 to 4,430 s each on 32 vCPUs (AMD EPYC, Intel Xeon).", "LDA single point with optical matrix elements, in VASP, 6 runs (197 to 210 atoms): 1,528 to 5,033 s each on 32 vCPUs (AMD EPYC, Intel Xeon)."]}